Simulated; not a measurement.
{"formula": "Li2NbBr6", "space_group": "R-3", "property": "relaxed structure and formation energy", "method": {"name": "r²SCAN+rVV10", "program": "dft", "known_error": "On layered crystals in our tests, it missed measured formation enthalpies by 0.08 eV per atom and volumes by 1.9% on average. Its competing phases and elements may have used any of our builds. Put on one zero, their energies agreed within 0.13 meV per atom in nine of ten, but about one magnetic run in fifty ended in another state."}, "notes": ["A learned potential took the relaxation's first steps, and DFT finished it. No distortion of lower symmetry was looked for, except any that an order of spins or orbitals brings, so the crystal may be unstable against one.", "The hull is built from a list of measured and predicted phases of these elements, in the same method. Most of those were relaxed by a learned potential and then loosely by DFT, which in a few left the potential's cell as it was.", "In our tests the cohesive energies of 22 transition metals missed by 0.4 eV per atom on average, and a compound carries its elements' errors in proportion.", "The formation energy is relative to bcc Li, bcc Nb and solid Br₂.", "Our list of phases has no other structure of this formula, so none was compared.", "Without a U, the gap in r²SCAN+rVV10 of a compound with moments on an open d shell can be several times too narrow.", "r²SCAN+rVV10 can choose the wrong magnetic order, or give one to a crystal that really has none."], "caution": "Some of these results are doubtful; see the notes after them.", "values": {"formation_energy_eV_per_atom": -1.343, "energy_above_hull_meV_per_atom": 16, "cohesive_energy_eV_per_atom": 3.44, "band_gap_eV": 0.25, "gap_is_direct": false, "least_direct_gap_eV": 0.28, "density_g_per_cm3": 4.19, "volume_Å3_per_atom": 25.8, "magnetic_order": "ferromagnetic", "kind_of_order_is_decided_in_this_method": false, "net_moment_μB_per_formula_unit": 1.0, "dimensions_of_bonding": 2, "is_polar": false, "nearest_neighbours_Å": {"Nb–Br": 2.59, "Li–Br": 2.7}, "neighbours": {"Li": "6 Br at 2.70 Å [LiBr₆ octahedron, angles 85 to 93°]", "Nb": "6 Br at 2.59 Å [NbBr₆ octahedron]", "Br": "1 Nb at 2.59 Å and 2 Li at 2.70 Å"}, "shortest_distances_of_other_pairs_Å": {"Li–Nb": 3.81, "Li–Li": 3.81}, "lowest_mixture_of_other_formulas": [{"formula": "NbBr4", "space_group": "C2/m", "share_of_atoms": 0.556, "formation_energy_eV_per_atom": -1.057, "structure_is_from": "the Materials Project"}, {"formula": "LiBr", "space_group": "Fm-3m", "share_of_atoms": 0.444, "formation_energy_eV_per_atom": -1.736, "structure_is_from": "the Materials Project"}], "energy_above_that_mixture_meV_per_atom": 16}, "structure": {"cell": {"a": 6.594, "c": 18.497}, "sites": [["Li", "6c", 0, 0, 0.3326], ["Nb", "3a", 0, 0, 0], ["Br", "18f", 0.0018, 0.3203, 0.0811]], "relaxed_in": "r²SCAN+rVV10", "before_relaxation": {"source": "a calculated one, made by putting other elements into a structure from the Materials Project or the Crystallography Open Database and relaxing it with the learned potential PET-OMat", "space_group": "R-3", "cell": {"a": 6.713, "c": 19.779}, "sites": [["Li", "6c", 0, 0, 0.3328], ["Nb", "3a", 0, 0, 0], ["Br", "18f", 0.0017, 0.3174, 0.0758]]}}, "notes_on_the_results": {"notes": ["Another state ties with parallel spins, which are shown by convention.", "Through its 6 Br, Li shares edges with 3 Li and 3 Nb. Through its 6 Br, Nb shares edges with 6 Li.", "The strongest bonds, judged by their lengths, form layers, and the shortest contact between those is Br–Br at 3.82 Å.", "The magnetic order is undecided, since the lowest states are too close to rank with confidence.", "A distortion to a lower symmetry strains the crystal by up to 0.5% and shifts atoms by up to 0.02 Å, which is averaged out in the structure that is given. Before that averaging, Nb has 6 Br (2 at 2.57, 2 at 2.58 and 2 at 2.60 Å).", "The band gap is indirect, from a point near k = (0.41, 0.02, 1.1) to the zone-boundary point k = (0.5, 0, 0.5). At their nearest, the two edges' k-points lie 0.22 Å⁻¹ apart. Both edges of the gap belong to the majority spin. The least direct gap within one spin lies at a point near k = (0.51, −0.02, 0.19). Here k is in the reciprocal axes of the conventional cell."]}, "run_times": {"relaxation_and_ground_state": ["The learned potential PET-MAD, first guess at the structure, which DFT may not use (9 atoms): 12 s on 4 vCPUs (Intel Xeon).", "r²SCAN+rVV10 single point, 2 runs (9 atoms, spin-polarised): 24 s (98 k-points, light settings) and 54 s (50 k-points) on 4 vCPUs (Intel Xeon).", "r²SCAN+rVV10 relaxation, 5 runs (spin-polarised): from 14 s (9 atoms, 432 k-points, 2 steps) to 53 s (9 atoms, 100 k-points, 9 steps) on 16 vCPUs (Intel Xeon), summing to 2.5 min.", "r²SCAN+rVV10 single point (9 atoms, 5×5×5 k-mesh, light settings): 9 s on 4 vCPUs (Intel Xeon).", "r²SCAN+rVV10 single point, 17 runs (spin-polarised): from 6 s (18 atoms, 64 k-points, light settings) to 36 s (18 atoms, 80 k-points) on 16 vCPUs (Intel Xeon), summing to 5.3 min.", "r²SCAN+rVV10 single point with band energies, 2 runs (9 atoms, 180 k-points, spin-polarised): 26 s (bands at 37 k-points) and 35 s (bands at 262 k-points) on 16 vCPUs (Intel Xeon).", "Together these used 2.5 vCPU-hours."]}}